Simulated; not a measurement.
{"formula": "CoTaTe5", "space_group": "Cmcm", "property": "orbital make-up of the electronic states", "method": {"name": "r²SCAN+rVV10, with Löwdin's projections of the states", "program": "our DFT code", "known_error": "In our tests on 61 crystals, our DFT code and VASP agreed within 0.05 eV on a centre and 1 point on a share nine times in ten, but another choice of orbitals often changes a share by 10 to 60% of itself, and typically moves a centre by 0.1 eV, or by 0.3 for an early metal's d and 0.7 for a metal's p."}, "notes": ["Our DFT code projects the states on free atoms' orbitals, made orthogonal by Löwdin's method, and our own script averages over energy, so counts and shares are approximate.", "A shell's centre is the mean energy of the middle 80% of its filled states, over all its element's atoms, and its marks are the means around their 10% and 90% points. Its count includes its share of the bonds, so a formally empty shell has one too.", "Energies are from the Fermi level, and states are counted down to −12 eV, or −17 for Ta 5d, Te 5s and Te 5p. A shell may have gaps between its marks, so its centre is a mean and needn't be a level. Weight in a distant band can pull a mark far out, and the centre too.", "Densities of states are of both spins, and are converged to about 5%, except beside narrow peaks and in dips. Those at the Fermi level are averaged over about 0.1 eV, so beside a steep edge they take in its tail.", "The rest of the states lies in shells that aren't named, such as most elements' outer s, or in no orbital, as between the atoms. Most metals' empty p shells aren't projected on, so their neighbours' counts and shares take in part of that weight.", "These states are calculated without spin–orbit coupling, which would split Ta 5d and Te 5p."], "values": {"filled_shells": {"Co 3d": {"electrons_per_atom": 8.0, "centre_eV": -1.46, "lower_mark_eV": -3.4, "upper_mark_eV": -0.5}, "Ta 5d": {"electrons_per_atom": 4.1, "centre_eV": -2.67, "lower_mark_eV": null, "upper_mark_eV": -0.6}, "Te 5s": {"electrons_per_atom": 1.9, "centre_eV": -11.31, "lower_mark_eV": -12.7, "upper_mark_eV": -7.2}, "Te 5p": {"electrons_per_atom": 4.1, "centre_eV": -3.04, "lower_mark_eV": -5.6, "upper_mark_eV": -0.8}}, "states_at_the_fermi_level_per_eV_per_atom": 0.4, "mean_states_per_eV_per_atom_in_ranges_from_the_fermi_level": {"−1.5 to 0 eV": 1.0, "−0.3 to 0 eV": 0.51, "0 to 0.3 eV": 0.35, "0 to 1.5 eV": 0.33}, "shares_at_the_fermi_level_percent": {"Te 5p": 61, "Co 3d": 20, "Ta 5d": 14, "Te 5s": 2, "the rest": 4}, "states_at_the_fermi_level_per_eV_per_atom_of_its_element": {"Co 3d": 0.55, "Ta 5d": 0.39, "Te 5s": 0.009, "Te 5p": 0.34}}, "structure": {"cell": {"a": 3.628, "b": 13.151, "c": 15.265}, "sites": [["Co", "4a", 0, 0, 0], ["Ta", "4c", 0, 0.4826, 0.25], ["Te", "4c", 0, 0.8219, 0.25], ["Te", "8f", 0, 0.0955, 0.1424], ["Te", "8f", 0, 0.3915, 0.071]], "relaxed_in": "r²SCAN+rVV10", "starting_structure": "a calculated one, made by putting other elements into a structure from the Materials Project or the Crystallography Open Database and relaxing it with the learned potential PET-OMat"}, "ground_state": {"method": "r²SCAN+rVV10", "program": "our DFT code", "energy_above_hull_meV_per_atom": 25, "magnetic_order": "none"}, "notes_on_the_results": {"notes": ["Part of Ta 5d lies far down, among the s bands, which pull its lower mark down to −7.9 eV, so that isn't given as a value.", "Within 1.5 eV of the Fermi level the density of states, per eV and atom and averaged over about 0.1 eV, is highest (1.83) at −0.85 eV. It stays above half of that from −1.28 to −0.53 eV. Within 1.5 eV of the Fermi level it is lowest (0.22) at +0.55 eV."]}, "run_times": {"this_property": ["Our DFT code, r²SCAN+rVV10 single point with density of states (14 atoms, 300 k-points, 1,805-point k-mesh for the density of states): 2.4 min on 16 vCPUs (Intel Xeon)."]}}